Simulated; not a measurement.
{"step": "cyclo[CH2CHCHCHCHCH]* → C6H6* + H*", "covered_by": "CO*, 8 in the cell, or 7.9 a nm²", "abbreviations": {"C6H6": "benzene, C6H6"}, "face": "Rh(111)", "about": "Part of a network of reactions for the thermal atomic layer deposition of Rh on itself. The slab was cut from the crystal at rev-vdW-DF2's lattice (a = 3.811 Å), and is 6.6 Å thick, with its lowest 50% of atoms held. In rev-vdW-DF2's tests of this slab with Cl, CO and an adatom, a finer k-mesh than the energies' moved an energy of adsorption by up to 0.01 eV (0.6%), a wider cell (where the site was the same) by 0.04 eV (2.1%), and more held layers by 0.06 eV (3.0%), where the percentages are of those energies' mean size. The clean slab has no moment in rev-vdW-DF2, but r²SCAN+rVV10 has a magnetic state that is 3 meV an atom lower, which isn't used.", "method": "Plane-wave PAW DFT in our DFT code. rev-vdW-DF2 made the structures and vibrations, from starts that learned potentials proposed, and r²SCAN+rVV10, optB88-vdW and RPBE are single points on those structures. optB88-vdW is close kin to rev-vdW-DF2, so their agreement shows little. RPBE has no dispersion, so it binds large fragments too weakly, to the slab and to each other. A star marks what is adsorbed. Energies are electronic, with no zero-point energy unless they say so. PET-MAD ran with D3 dispersion. The slab is Rh64, with its lowest 32 atoms held, in a cell of 1.01 nm² by 22.5 Å, with a dipole correction. Its k-mesh is 2×2 shifted for structures and 3×3 shifted for energies, which are extrapolated from a Gaussian smearing of 0.2 eV. Each energy had a search for lower electronic states. rev-vdW-DF2's also tested for a magnet, and the other methods have spin only where it found one. In a bond or a structure the slab's atoms are marked (s) and the layer's (l), and z is from the slab's highest atom under the layer alone. Atoms count as bonded within 1.22 times the sum of their covalent radii plus 0.1 Å, and hollows of different stacking aren't told apart. Wavenumbers are with the slab held still, so by the reduced mass the stretch of a bond to one of its atoms is too low, by up to about half where that atom is much the lighter. The layer is held still too, so the stretch of a heavy atom's bond to one of its light atoms can be several times too low. The layer's copies are spectators, and whatever the equation names is added to them. Every structure has that same count, which stay whole on the slab but are arranged anew, and its energy is taken against the layer alone, as its own search arranged it, which needn't be the lowest way. What is added can squeeze the spectators into the rest of a small cell, which can cost more than on a wide face at this coverage. Only a metal atom that is added, bare or in a complex, may bond to spectators, and not if one of its ligands is their like. Any other bond to one counts as another species, and so as another step. Whether such a layer would form, or last at a process's temperature, isn't tested here. Each reactant and product is at its lowest found, in a cell of its own with the whole layer.", "the_layer_alone_in_rev-vdW-DF2": {"copies_by_their_bonds": {"C to 3 Rh": 8}}, "search": "The learned potential PET-MAD began 18 scans and 40 guesses with the bonds half made, tried tops in 96 further arrangements of the spectators, and refined the lowest. DFT tried 3 of its lowest paths, and a lower one may exist. Moves between sites, of the spectators too, are taken to be faster than the step.", "known_errors": ["Against 15 barriers of small molecules on Ru, Rh, Ir and NiAl, derived from measurements (three are those of functionals that match molecular beams, one of them RPBE), the mean absolute error was 0.41 eV (46% of the mean size) in rev-vdW-DF2, 0.50 (55%) in r²SCAN+rVV10, 0.35 (39%) in optB88-vdW and 0.16 (18%) in RPBE. On average rev-vdW-DF2 put the 7 from the gas 0.56 eV (77%) too low, the 5 splittings on the surface 0.29 eV (31%) too low and the 3 recombinations 0.28 eV (22%) too high. In rev-vdW-DF2, 29 differences between them of over 0.2 eV (0.87 on average) were 58% off, and 86% had the right sign. So rev-vdW-DF2 missed our pass mark (0.2 eV and 25%, with differences under 50% off and 85% right in sign). RPBE met it. Trends between faces are barely tested. No measured case had a halogen, a precursor or a large ligand, or was on Mo or a silicide.", "That check is of clean faces. Among spectators only two values were checked, water's binding among O on Ru and CO's barrier to burning among O on Rh (with 0.44 of a layer, against the measured 0.5), and the mean absolute error was 0.18 eV (20% of the mean size) in rev-vdW-DF2, 0.33 (37%) in r²SCAN+rVV10, 0.18 (21%) in optB88-vdW and 0.27 (30%) in RPBE. These are too few for a pass.", "A lower arrangement may exist. A fragment that is no step's reactant has seldom had such a start.", "Of 161 random states and tops on covered faces, a search twice as long from another seed found one lower by over 0.1 eV for 29 (18%), by 1.12 eV at most, and only a higher one for 25. It found one for 1 of the 2 that had none.", "In 14 random cases with no spin in the narrower cells, VASP's r²SCAN+rVV10 gave the saddles' heights over their two ends within 0.008 eV of this program's on average (1.0% of their mean size), and 0.04 eV at worst."], "outcome": "The top is a saddle that was converged on DFT's forces, with a negative curvature along its mode. DFT relaxations from its two sides gave the structures before and after it. Those could stop at 0.05 eV/Å, so either may be a shelf and no true minimum.", "top_above_the_reactants_eV": {"covered": {"rev-vdW-DF2": 0.33, "r²SCAN+rVV10": 0.32, "optB88-vdW": 0.41, "RPBE": 0.44, "range": "0.12 eV, 32% of their mean size (0.09 eV without RPBE)"}, "clean": {"rev-vdW-DF2": 0.34, "r²SCAN+rVV10": 0.33, "optB88-vdW": 0.43, "RPBE": 0.44}}, "top_above_the_products_eV": {"covered": {"rev-vdW-DF2": 0.94, "r²SCAN+rVV10": 1.05, "optB88-vdW": 0.96, "RPBE": 0.93, "range": "0.12 eV, 12% of their mean size (0.11 eV without RPBE)"}, "clean": {"rev-vdW-DF2": 0.94, "r²SCAN+rVV10": 1.0, "optB88-vdW": 0.95, "RPBE": 0.91}}, "reaction_energy_eV": {"covered": {"rev-vdW-DF2": -0.6, "r²SCAN+rVV10": -0.73, "optB88-vdW": -0.55, "RPBE": -0.49, "range": "0.24 eV, 41% of their mean size (0.18 eV without RPBE)", "signs": "agree"}, "clean": {"rev-vdW-DF2": -0.6, "r²SCAN+rVV10": -0.66, "optB88-vdW": -0.53, "RPBE": -0.47}}, "rise_of_the_top_from_the_clean_face_eV": {"rev-vdW-DF2": 0.77, "r²SCAN+rVV10": 0.65, "optB88-vdW": 0.74, "RPBE": 1.81, "range": "1.16 eV, 117% of their mean size (0.12 eV without RPBE)", "signs": "agree"}, "rates": {"about": "By transition-state theory, at kT/h over the highest in free energy of the top and the two sides, with no tunnelling, diffusion or count of equivalent paths. Where two fragments meet, a constant is per site, and is to be multiplied by both coverages. The adsorbate's atoms vibrate harmonically on a rigid slab, with imaginary modes and those under 50 cm⁻¹ raised to that, which understates the entropy of what is loosely bound. They leave out the layer's own vibrations and the entropy of its arrangements.", "°C": [200, 300, 400], "forward": {"rev-vdW-DF2_zero_point_change_to_the_top_eV": -0.11, "rev-vdW-DF2_prefactor_over_the_top_at_300_°C_per_s": "7.8e+12", "log10_rate_constant_per_s": {"rev-vdW-DF2": [10.5, 11.0, 11.3], "r²SCAN+rVV10": [10.6, 11.1, 11.4], "optB88-vdW": [9.7, 10.3, 10.7], "RPBE": [9.4, 10.0, 10.5], "range": [1.2, 1.1, 0.9], "range_without_RPBE": [0.9, 0.8, 0.7]}}, "backward": {"rev-vdW-DF2_zero_point_change_to_the_top_eV": 0.01, "rev-vdW-DF2_prefactor_over_the_top_at_300_°C_per_s": "8.4e+12", "log10_rate_constant_per_s": {"rev-vdW-DF2": [2.8, 4.6, 5.9], "r²SCAN+rVV10": [1.7, 3.6, 5.0], "optB88-vdW": [2.6, 4.4, 5.7], "RPBE": [2.9, 4.7, 5.9], "range": [1.2, 1.1, 0.9], "range_without_RPBE": [1.1, 1.0, 0.9]}}}, "in_rev-vdW-DF2": {"apart": {"cyclo[CH2CHCHCHCHCH]*": "C to 1 Rh (×5)", "C6H6*": "C to 1 Rh (×6)", "H*": "H to 3 Rh"}, "along_the_path": {"before": {"eV_against_the_top_on_the_structures_mesh": -0.32, "parting_C7–H9_Å": 1.09, "bonded": "C to 1 Rh (×5)"}, "top": {"eV_against_the_top_on_the_structures_mesh": 0.0, "parting_C7–H9_Å": 1.21, "bonded": "C to 1 Rh (×6)"}, "after": {"eV_against_the_top_on_the_structures_mesh": -0.57, "parting_C7–H9_Å": 2.13, "bonded": "C to 1 Rh (×6); H to 3 Rh"}}, "at_the_top": {"bonds_to_the_slab_Å": {"C1–Rh(s)": [2.26], "C3–Rh(s)": [2.22], "C5–Rh(s)": [2.19], "C7–Rh(s)": [2.5], "C10–Rh(s)": [2.19], "C12–Rh(s)": [2.21]}, "own_bonds_Å": {"C1–C3": 1.45, "C3–C5": 1.42, "C5–C7": 1.48, "C7–H9": 1.21, "C7–C10": 1.48, "C1–C12": 1.42, "C10–C12": 1.45}, "bader_charge_e": 0.28, "bader_charges_e": {"C1": -0.07, "C3": -0.07, "C5": -0.07, "C7": -0.04, "C10": -0.09, "C12": -0.07}, "work_function_eV": {"the_layer_alone": 7.17, "with_it": 6.16}, "wavenumbers_cm-1": "300i 117 168 175 290 321 335 449 521 547 558 741 847 860 863 896 903 938 954 960 1008 1025 1087 1136 1148 1269 1287 1318 1368 1386 1421 1452 1771 2890 3092 3104 3107 3110 3133", "to_the_nearest_spectators_Å": ["H13–O(l) 2.10", "H11–O(l) 2.18", "H6–O(l) 2.33"], "structure_Å": "C1 0.00 0.00 2.12; H2 -1.03 -0.01 2.48; C3 0.70 1.27 2.10; H4 0.15 2.16 2.40; C5 2.12 1.32 2.13; H6 2.60 2.24 2.46; C7 2.93 0.08 2.27; H8 3.61 0.08 3.15; H9 3.83 0.14 1.47; C10 2.20 -1.19 2.11; H11 2.69 -2.07 2.53; C12 0.75 -1.20 2.15; H13 0.27 -2.09 2.55; Rh(s) 0.13 -0.90 0.05; Rh(s) 1.48 1.41 0.03; Rh(s) 2.79 -0.96 0.01; O(l) 0.07 -4.19 2.59; O(l) 3.00 -4.22 2.62; O(l) 1.46 4.27 2.52"}}, "doubts": ["Some of these results are doubtful; see the notes after them."], "notes_on_the_results": {"doubts": ["In rev-vdW-DF2 1 of 2 starts of C6H6* on the clean face didn't stay as they were. The lowest of those became cyclo[CCHCHCHCHCH]* + H*, 0.62 eV above the given state, which may be short-lived."]}, "run_times": ["a search for a fragment's layers with the learned potential PET-MAD (104 atoms): 1,546 s on 16 vCPUs (AMD EPYC).", "anneals by molecular dynamics, and relaxations with a learned potential, and not DFT (80 atoms): 103 s on one shared H100.", "relaxations with a learned potential, and not DFT (80 atoms): 1 s on one shared H100.", "rev-vdW-DF2 relaxation of a slab in our DFT code, 4 runs (80 atoms): 43 to 122 s each on 16 vCPUs (AMD EPYC).", "rev-vdW-DF2 single point on a slab in our DFT code, with a search for lower electronic states, 4 runs (80 to 93 atoms): 22 to 773 s each on 16 vCPUs (AMD EPYC, Intel Xeon).", "a search for a fragment's poses with the learned potential PET-MAD (77 atoms): 649 s on 16 vCPUs (AMD EPYC).", "a search for a step's saddles with the learned potential PET-MAD, 2 runs (77 to 93 atoms): 669 to 2,053 s each on 16 vCPUs (AMD EPYC).", "a search for a fragment's poses among spectators with the learned potential PET-MAD (93 atoms): 261 s on 16 vCPUs (AMD EPYC).", "rev-vdW-DF2 search for a saddle and its ends in our DFT code, with the learned potential PET-MAD choosing the steps (93 atoms): 741 s on 16 vCPUs (AMD EPYC).", "r²SCAN+rVV10 single point on a slab in our DFT code, with a search for lower electronic states, 2 runs (80 to 93 atoms): 198 to 485 s each on 16 vCPUs (AMD EPYC, Intel Xeon).", "optB88-vdW single point on a slab in our DFT code, with a search for lower electronic states, 2 runs (80 to 93 atoms): 42 to 55 s each on 16 vCPUs (AMD EPYC).", "RPBE single point on a slab in our DFT code, with a search for lower electronic states, 2 runs (80 to 93 atoms): 39 to 61 s each on 16 vCPUs (AMD EPYC, Intel Xeon).", "rev-vdW-DF2 force constants of an adsorbate by finite differences in our DFT code, 3 runs (93 atoms): 380 to 1,207 s each on 16 vCPUs (AMD EPYC, Intel Xeon)."]}